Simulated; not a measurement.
{"title": "Selective deposition: MoO₂(acac)₂ [bis(acetylacetonato)dioxomolybdenum] on a layer of the inhibitor SiMe₃(NMe₂) [(dimethylamino)trimethylsilane] on bare W(110)", "layer": {"each_molecule_binds_by": "SiMe₃(NMe₂) → SiC₅H₁₄N* + ½ H₂", "molecules_in_the_full_cell": 3, "molecules_per_nm2": 2.0, "note": "The layer is taken as given here, whether or not it would form and last at a process's temperature."}, "notation": "A star marks what is bound to the surface, and an inhibitor's group is written as its formula in square brackets.", "series": [{"series": "Selective deposition: MoO₂(acac)₂ [bis(acetylacetonato)dioxomolybdenum] on a layer of SiMe₃(NMe₂) [(dimethylamino)trimethylsilane] on each surface", "what_changes": "the surface"}, {"series": "Selective deposition: each precursor on a layer of SiMe₃(NMe₂) [(dimethylamino)trimethylsilane] on bare W(110)", "what_changes": "the precursor"}, {"series": "Selective deposition: MoO₂(acac)₂ [bis(acetylacetonato)dioxomolybdenum] on a layer of each inhibitor on bare W(110)", "what_changes": "the inhibitor"}], "method": {"slab": "The slab was cut from the bulk crystal, with 4 atomic layers. The lowest 2 are held at the bulk's places. Its pattern was then repeated in a wider cell. Learned potentials proposed the layer's packing. For this record DFT relaxed all but the 42 held atoms of the slab's 147 (W₈₄Si₃C₁₅H₄₂N₃), in a periodic cell of 12.94 by 12.94 Å at 118° (1.48 nm²) that is 30 Å high. Those atoms and that height are the full layer's.", "dft": "Plane-wave PAW DFT, with a cutoff of 540 eV (around which the plane waves fade out), a 2×2 mesh of k-points shifted from Γ by 0.5 and 0.5 of a step, Gaussian smearing of 0.2 eV and a dipole correction. Each gas is one molecule in a box, at the same cutoff. Structures were converged on r²SCAN+rVV10's own forces, to 0.05 eV/Å, or at worst 0.1, unless a doubt says otherwise, by our optimiser, in which a learned potential only chooses the next point. Each energy is then a single point with a search for lower electronic states, magnetic ones included. The values in optB88-vdW and rev-vdW-DF2 are such single points on r²SCAN+rVV10's structures, and not those methods' own minima or saddles.", "search": "The structures were proposed by the potential PET-MAD (PET-MAD-S 1.6, learned from r²SCAN without spin), with D3(BJ) added. For binding, the whole precursor was dropped on the layer from up to 32 starts, and the lowest were briefly annealed with the layer. A reaction's own start counts as bound too, unless the potential's way in to it has a hump that would hinder it. A lower start behind such a hump is noted, or listed as a reaction if it binds by over 1.8 eV. Each search's energies count from the lowest, in DFT, of a few forms of the layer alone, among them any lower one that it had itself made. These reactions were searched, unless a note says otherwise: the sort that is fastest on the clean face and up to two others, at the roomiest places that the layer leaves, and the likeliest of a few sorts of attack on the inhibitor. For each, the precursor was lowered into the layer from up to 32 starts, held with its bonds half made, and annealed. The lowest structures were climbed to saddles, or scanned along those bonds. Where the top was low, the precursor was also drawn back out by stages, to look for a higher point on its way in. DFT then converged the best path's top and its products, but didn't follow the path between them. A saddle has a negative curvature in DFT along the reacting bonds, and may have soft unstable motions besides. Where none was reached, the top is a structure that springs held, without the springs' energy, which can lie above or below the true saddle. Where the way in has a top too, the values are for the one whose free energy at 500 K is estimated to be higher, and each rate takes whichever is higher by its own method and temperature. A second learned potential also annealed some of the best structures, and its structure is used where DFT found that clearly lower. A lower pose or path, or another reaction altogether, may exist.", "warnings": "The optimiser's points go through the program's interface for dynamics, which can warn of a trajectory's energy whenever the search jumps to an unrelated structure. A real change of electronic state at a given structure shows against its single point, and is then listed as a doubt.", "states": "All of these are r²SCAN+rVV10's, unless a key names another method. An atom's number is its place in the cell, and a bonded neighbour is any atom within about 1.3 times the sum of the covalent radii, which at a saddle can be a mere contact. Energies count from the surface before the step, with any arriving gas far away. Atoms' moments are Hirshfeld's. The dipole is the whole cell's, and is positive where its positive end is on top. The room above a site is the mean distance to the inhibitors' nearest heavy atom from points 1.5, 3 and 4.5 Å above it, each counted up to 6 Å. Positions are those of the precursor and the atoms that hold it, with the vacuum along +z.", "rates": "Rates are by transition-state theory, from each named method's energies on r²SCAN+rVV10's structures, with a value for each temperature. The spread is the range of the methods' logarithms. rev-vdW-DF2 and optB88-vdW are close kin, so their agreement shows little. Gases are ideal, with their translation, rigid rotation, symmetry number and spin. Estimated vibrations come from a rule of ours, which turns a gas's rigid motions into soft vibrations and is fitted to calculated ones, so their prefactors are only typical ones. On 919 calculated states, most of them outside that fit, it misses the free energy's thermal part by 12% on average (about 13-fold in a rate at 280 °C), and by far more with bulky ligands, so it's shifted to match a like calculated state where there is one. For a bulky precursor that is bonded or reacting on an insulator's layer, that shift instead comes from fits of ours to how tightly its structure is held, made on about 4,000 calculated states. With each face left out in turn, they miss those states' thermal part by 5% on average (about threefold in a rate at 250 °C). They're less sure in the most crowded states, and at a top that is no saddle. On a conductor's layer the same fits are used, and are less sure, since they were made on insulators. They're corrected there by half of their mean miss on the clean face, for that precursor or else for others. Every site is taken to cover 0.2 nm², to match the calculated one, to ignore its neighbours and to trap each molecule that strikes it while it's empty. Desorption follows from that by detailed balance. “At once” marks a constant over kT/h, about 10¹³ s⁻¹, where this theory fails and no spread is given. A reaction's rate is how fast an unreacted site is converted for good, if that were its only reaction. A product can fall back until its by-product leaves, or until a further step uses it up, which is assumed to take a second. Only the time that a site spends unreacted is counted, so a rate can exceed that step's. An H atom that splits off an arriving molecule on a metal is assumed not to return. The rate includes the wait for a molecule, so it can't exceed the collisions, and methods that all reach that limit may still differ on the barrier. Tunnelling, other conformers and a weakly bound molecule's free gliding are left out, so the spread isn't the whole error. These are single steps on an ideal face, and not rates of growth."}, "known_errors": ["This method's transition states missed our check against measurements: r²SCAN+rVV10 put 18 of 19, mostly of small molecules on silicon and metals, lower against the gas than experiments do, and was off by 0.38 eV on average (76% of their mean size, or 3.7 decades in a rate at 250 °C), and rev-vdW-DF2 by 0.30 eV (59%). A second check judged r²SCAN+rVV10's mean errors by pass marks that we fixed beforehand. Its measurements are mostly of small molecules, and its desorptions mostly of weakly bound ones, near 200 K. The 55 free-energy barriers to desorption from metals were 22% off, mostly too high, which passes, but is no better than guessing one value for all (rev-vdW-DF2 was 30% off, mostly too low, and misses). Without Au and Ag r²SCAN+rVV10's error is 32%, which would miss. The 31 on bare oxides and graphite were 18% off, which passes (rev-vdW-DF2 was 29% off, and misses). The 20 prefactors of desorption were 1.5 decades off, mostly too high, which only just passes, but is no better than guessing one value for all. The 16 free-energy barriers to a first reaction on metals were 26% off, mostly too low, which misses (rev-vdW-DF2 was 26% off, mostly too low, and misses). The 14 free-energy barriers to a layer's decomposition on metals were 51% off, mostly too high, which misses, and is no better than guessing one value for all (rev-vdW-DF2 was 50% off, and misses). The worst was four times too high, in a perfect layer that left its fragments no free site, and 3 more layers gave no value. The 10 chances that a precursor reacts at a collision were 4.2 decades off, too high in 8, which misses, and is no better than guessing one value for all (rev-vdW-DF2 was 4.0 decades off, too high in 8, and misses). About half of those references are our estimates from the dose that saturates a face, whereas the calculation is for its best site. The 12 chances that H₂ or CH₄ reacts at a collision with a metal were 1.6 decades off, too high in 12, which passes (rev-vdW-DF2 was 1.0 decades off, too high in 10, and passes). The 43 full layers' densities were 27% off, which misses. On metals the outcome was right for 42 of 43 molecules that react on heating, and 18 of 27 that leave whole, which misses. Another 5 of its slowest cases hadn't ended. No rate was checked for a precursor of Mo, Ru or Hf, on a native oxide, or for any precursor on a layer.", "The layer is one packing in a small periodic cell, on an ideal slab, and a missing molecule repeats in every cell. A real layer has a range of gaps, and boundaries and dirt, and can spread aside to make room. A co-reactant can also change it, as by hydrolysing a silane's remaining ligands. So these numbers don't say whether a real film grows. No barrier in a layer has been checked against a measurement.", "Forty cases on layers were searched again, from another seed and with twice the effort. In r²SCAN+rVV10, 76 bound states moved by 0.06 eV on average (5% of the binding), and three were lower by 0.2 to 0.9 eV. 126 reactions' tops moved by 0.15 eV (13% of their mean distance from the gas's level): 12 were lower by 0.2 to 1.3 eV, and 14 higher by 0.2 to 1.0. So the fastest rate at 250 °C moved over a hundredfold on 17 of 75 faces. Both searches share their potentials and their rules for sites, and can miss the same path.", "Outside the rates, energies are electronic ones, extrapolated to no smearing, with no zero-point, thermal or entropy terms and no spin–orbit coupling. They hold for this slab and coverage, and the slab's size wasn't varied for this case.", "These are calculated steps on ideal slabs, and no forecast of whether or where a film grows, even where the methods agree. A rule that we built on such steps called 22 of 50 published cases of selective deposition rightly (44%), where always saying “no selectivity” gets 25."], "on_the_full_layer": {"the_layer_alone": {"room_above_the_roomiest_site_Å": 2.4, "work_function_eV": 2.84, "dipole_e_Å": 1.8}, "binding": {"doubts": ["Some of these results are doubtful; see the notes after them."], "value": {"quantity": "adsorption energy of the whole precursor, which is negative where it binds", "eV": {"r²SCAN+rVV10": -2.66, "optB88-vdW": -2.48, "rev-vdW-DF2": -2.08}, "agreement": "The slab's 3 methods with dispersion agree on the sign, and span 0.58 eV, or 22% of r²SCAN+rVV10's value."}, "held_by": "bonding of its O to the face's W", "shortest_distances_Å": {"its O to the face's W": 1.85}, "height_of_its_Mo_above_the_undisturbed_layer's_highest_heavy_atom_Å": -1.4, "bader_charge_of_the_bound_molecule_e": -1.99, "notes_on_the_results": {"doubts": ["The search moved inhibitors by up to 2.5 Å across the face, and the energies include that. No barrier to those moves was calculated, so the layer may block more than this shows."]}}, "reactions": [{"sort": "scission of one of its C–H bonds", "equation": "MoO₂(acac)₂ → C₁₀H₁₃MoO₆* + H*, by C–H scission", "outcome": "DFT converged a saddle, which in the learned potential leads from the whole precursor to the products. On the way in between the inhibitors, the potential found no hump that lay above both its own top of the reaction and a level 1.1 eV under the gas.", "values": [{"quantity": "energy of the saddle, from the layer and the gas apart", "eV": {"r²SCAN+rVV10": 0.14, "optB88-vdW": 0.15, "rev-vdW-DF2": 0.38}, "agreement": "The slab's 3 methods with dispersion agree on the sign, and span 0.24 eV, or 171% of r²SCAN+rVV10's value."}, {"quantity": "barrier, from the bound precursor to the saddle", "eV": {"r²SCAN+rVV10": 2.79, "optB88-vdW": 2.63, "rev-vdW-DF2": 2.46}, "agreement": "The slab's 3 methods with dispersion span 0.33 eV, or 12% of r²SCAN+rVV10's value."}, {"quantity": "that top less the same reaction's on the clean face, each from its own reactants apart, in its own cell and at its own best site, which needn't be the same one", "eV": {"r²SCAN+rVV10": 6.44, "optB88-vdW": 5.33, "rev-vdW-DF2": 5.8}, "agreement": "The slab's 3 methods with dispersion agree on the sign, and span 1.11 eV, or 17% of r²SCAN+rVV10's value."}, {"quantity": "reaction energy with all the products on the surface, from the layer and the gas apart", "eV": {"r²SCAN+rVV10": -0.67, "optB88-vdW": -0.56, "rev-vdW-DF2": -0.31}, "agreement": "The slab's 3 methods with dispersion agree on the sign, and span 0.36 eV, or 54% of r²SCAN+rVV10's value."}], "states": [{"state": "the reaction's top", "energy_eV": 0.14, "lengths_Å": {"C156–H162": 1.59, "H162–W82": 2.02, "C156–W82": 3.02}, "height_of_its_Mo_above_the_undisturbed_layer's_highest_heavy_atom_Å": 0.9, "bonded_neighbours_Å": {"W82": "H162 2.02, 10 W at 2.69 to 3.20", "C156": "H163 1.08, H164 1.08, C155 1.41", "H162": "W82 2.02"}, "bader_charges_e": {"W82": 0.08, "C156": -0.11, "H162": -0.19}, "work_function_eV": 2.86, "dipole_e_Å": 1.8}, {"state": "the products on the surface", "energy_eV": -0.67, "lengths_Å": {"C156–H162": 2.61, "H162–W82": 2.04, "C156–W82": 2.39}, "height_of_its_Mo_above_the_undisturbed_layer's_highest_heavy_atom_Å": 0.5, "bonded_neighbours_Å": {"W82": "H162 2.04, C156 2.39, 10 W at 2.72 to 3.26", "C156": "H164 1.08, H163 1.09, C155 1.44, W82 2.39", "H162": "W65 1.87, W64 2.03, W82 2.04"}, "bader_charges_e": {"W82": 0.35, "C156": -0.26, "H162": -0.48}, "work_function_eV": 2.63, "dipole_e_Å": 1.98}]}, {"sort": "scission of its Mo–O bond", "equation": "MoO₂(acac)₂ → MoO(acac)₂* + O*", "outcome": "DFT converged a saddle, which in the learned potential leads from the whole precursor to the products.", "doubts": ["Some of these results are doubtful; see the notes after them."], "values": [{"quantity": "energy of the saddle, from the layer and the gas apart", "eV": {"r²SCAN+rVV10": -2.07, "optB88-vdW": -1.62, "rev-vdW-DF2": -1.32}, "agreement": "The slab's 3 methods with dispersion agree on the sign, and span 0.75 eV, or 36% of r²SCAN+rVV10's value."}, {"quantity": "barrier, from the bound precursor to the saddle", "eV": {"r²SCAN+rVV10": 0.58, "optB88-vdW": 0.86, "rev-vdW-DF2": 0.76}, "agreement": "The slab's 3 methods with dispersion span 0.28 eV, or 48% of r²SCAN+rVV10's value."}, {"quantity": "that top less the same reaction's on the clean face, each from its own reactants apart, in its own cell and at its own best site, which needn't be the same one", "eV": {"r²SCAN+rVV10": 4.19, "optB88-vdW": 3.83, "rev-vdW-DF2": 4.19}, "agreement": "The slab's 3 methods with dispersion agree on the sign, and span 0.36 eV, or 9% of r²SCAN+rVV10's value."}, {"quantity": "reaction energy with all the products on the surface, from the layer and the gas apart", "eV": {"r²SCAN+rVV10": -3.32, "optB88-vdW": -3.0, "rev-vdW-DF2": -2.68}, "agreement": "The slab's 3 methods with dispersion agree on the sign, and span 0.64 eV, or 19% of r²SCAN+rVV10's value."}], "states": [{"state": "the reaction's top", "energy_eV": -2.07, "lengths_Å": {"Mo148–O149": 2.74, "O149–W66": 2.13}, "height_of_its_Mo_above_the_undisturbed_layer's_highest_heavy_atom_Å": -2.5, "bonded_neighbours_Å": {"W66": "O149 2.13, 10 W at 2.71 to 3.17, Mo148 3.22", "Mo148": "O150 1.93, O167 2.08, O157 2.16, O153 2.21, W78 2.61, W82 2.94, W77 3.11, W66 3.22", "O149": "W65 2.03, W82 2.09, W66 2.13"}, "bader_charges_e": {"W66": 0.3, "Mo148": 1.46, "O149": -1.18}, "moments_muB": {"cell": 1.19, "W66": 0.05, "Mo148": 1.05, "O149": 0.02}, "work_function_eV": 2.79, "dipole_e_Å": 1.86}, {"state": "the products on the surface", "energy_eV": -3.32, "lengths_Å": {"Mo148–O149": 3.36, "O149–W66": 2.09}, "height_of_its_Mo_above_the_undisturbed_layer's_highest_heavy_atom_Å": -2.8, "bonded_neighbours_Å": {"W66": "O149 2.09, Mo148 2.71, 10 W at 2.74 to 3.26", "Mo148": "O150 1.98, O167 2.08, O153 2.17, O171 2.33, W78 2.54, W82 2.71, W66 2.71, W77 3.18", "O149": "W71 1.99, W65 2.06, W66 2.09"}, "bader_charges_e": {"W66": 0.46, "Mo148": 1.25, "O149": -1.17}, "work_function_eV": 3.24, "dipole_e_Å": 1.48}], "positions_Å": {"the reaction's top": "W65 2.10 6.56 12.66; W66 -0.61 8.21 12.73; W77 -2.84 4.34 12.72; W82 -0.40 5.46 12.63; Mo148 -1.97 6.32 14.96; O149 0.51 6.84 13.91; O150 -1.45 4.60 14.24; C151 -2.24 3.87 18.68; C152 -2.60 4.99 17.75; O153 -2.31 4.81 16.53; C154 -3.24 6.13 18.24; C155 -3.69 7.16 17.42; C156 -4.53 8.24 18.08; O157 -3.48 7.28 16.16; H158 -1.15 3.85 18.76; H159 -2.67 3.99 19.67; H160 -2.55 2.92 18.25; H161 -3.48 6.18 19.29; H162 -3.93 8.76 18.83; H163 -5.37 7.78 18.61; H164 -4.91 8.95 17.36; C165 -1.13 8.64 18.34; C166 -0.53 7.42 17.67; O167 -0.82 7.22 16.44; C168 0.36 6.68 18.42; C169 1.09 5.53 17.99; C170 2.09 4.98 19.01; O171 0.97 4.96 16.89; H172 -1.82 9.15 17.67; H173 -0.35 9.34 18.64; H174 -1.66 8.35 19.25; H175 0.55 7.04 19.42; H176 1.65 4.13 19.53; H177 2.38 5.72 19.75; H178 2.98 4.62 18.49"}, "notes_on_the_results": {"doubts": ["The search moved inhibitors by up to 2.7 Å across the face, and the energies include that. No barrier to those moves was calculated, so the layer may block more than this shows."]}}, {"sort": "an attack at the N that anchors the inhibitor, with a ligand going to the face's W", "equation": "[C₅H₁₄NSi]* + MoO₂(acac)₂ → acac* + [C₅H₁₄NSi]MoO₂(acac)*", "outcome": "Its products didn't keep their bonds as DFT relaxed them."}], "not_searched": ["The clean face's reaction MoO₂(acac)₂ → MoO₂(acac)* + acac* wasn't searched here."], "rates": {"celsius": [150, 250, 350], "gas_pressure_Pa": 10, "log10_collisions_with_a_site_per_second": [4.2, 4.1, 4.1], "the_whole_molecule": {"vibrations": "estimated", "entropy_of_adsorption_J_per_mol_K_at_250_C_and_1_bar": -291, "desorption": {"log10_prefactor_per_second_at_250_C": 23.1, "arrhenius_activation_energy_eV_at_250_C": {"r²SCAN+rVV10": 2.6, "rev-vdW-DF2": 2.03, "optB88-vdW": 2.43}, "log10_rate_constant_per_second": {"r²SCAN+rVV10": [-8.0, -2.0, 2.0], "rev-vdW-DF2": [-1.1, 3.6, 6.7], "optB88-vdW": [-5.9, -0.3, 3.4], "spread": [6.9, 5.6, 4.7]}}, "log10_share_of_sites_taken_if_it_did_not_react": {"r²SCAN+rVV10": [0.0, 0.0, 0.0], "rev-vdW-DF2": [0.0, -0.1, -2.6], "optB88-vdW": [0.0, 0.0, -0.1], "spread": [0.0, 0.1, 2.6]}}, "reactions": [{"equation": "MoO₂(acac)₂ → C₁₀H₁₃MoO₆* + H*, by C–H scission", "note": "By r²SCAN+rVV10 at 150 °C its H could return within a second, so its rate holds only if that H is carried off.", "vibrations": "estimated", "over_its_transition_state_from_the_bound_molecule": {"log10_prefactor_per_second_at_250_C": 15.1, "log10_rate_constant_per_second": {"r²SCAN+rVV10": [-16.3, -10.3, -6.3], "rev-vdW-DF2": [-12.4, -7.1, -3.6], "optB88-vdW": [-14.4, -8.8, -5.0], "spread": [3.9, 3.2, 2.7]}}, "log10_rate_per_site_per_second_if_it_were_the_only_reaction": {"r²SCAN+rVV10": [-16.3, -10.3, -6.3], "rev-vdW-DF2": [-12.4, -7.2, -6.2], "optB88-vdW": [-14.4, -8.8, -5.0], "spread": [3.9, 3.1, 1.3]}}, {"equation": "MoO₂(acac)₂ → MoO(acac)₂* + O*", "vibrations": "estimated", "over_its_transition_state_from_the_bound_molecule": {"log10_prefactor_per_second_at_250_C": 12.6, "arrhenius_activation_energy_eV_at_250_C": {"r²SCAN+rVV10": 0.56, "rev-vdW-DF2": 0.74, "optB88-vdW": 0.84}, "log10_rate_constant_per_second": {"r²SCAN+rVV10": [5.9, 7.2, 8.1], "rev-vdW-DF2": [3.8, 5.5, 6.6], "optB88-vdW": [2.6, 4.5, 5.8], "spread": [3.3, 2.7, 2.3]}}, "log10_reverse_rate_constant_per_second": {"r²SCAN+rVV10": [-2.2, 0.6, 2.5], "rev-vdW-DF2": [-3.6, -0.5, 1.6], "optB88-vdW": [-3.8, -0.7, 1.4], "spread": [1.6, 1.3, 1.1]}, "log10_chance_that_a_colliding_molecule_reacts_before_it_leaves": {"r²SCAN+rVV10": [0.0, 0.0, 0.0], "rev-vdW-DF2": [0.0, 0.0, -1.6], "optB88-vdW": [0.0, 0.0, 0.0], "spread": [0.0, 0.0, 1.6]}, "log10_rate_per_site_per_second_if_it_were_the_only_reaction": {"r²SCAN+rVV10": [4.1, 4.1, 4.1], "rev-vdW-DF2": [3.6, 4.1, 2.4], "optB88-vdW": [2.6, 3.9, 3.9], "spread": [1.5, 0.2, 1.7]}}]}}, "on_the_layer_with_one_molecule_missing": {"the_layer_alone": {"room_above_the_roomiest_site_Å": 4.3, "work_function_eV": 3.25, "dipole_e_Å": 1.46}, "binding": {"value": {"quantity": "adsorption energy of the whole precursor, which is negative where it binds", "eV": {"r²SCAN+rVV10": -5.6, "optB88-vdW": -4.69, "rev-vdW-DF2": -4.56}, "agreement": "The slab's 3 methods with dispersion agree on the sign, and span 1.04 eV, or 19% of r²SCAN+rVV10's value."}, "held_by": "bonding of its Mo to the face's W, bonding of its O to the face's W and bonding of its C to the face's W", "shortest_distances_Å": {"its O to the face's W": 2.03, "its Mo to the face's W": 2.63}, "height_of_its_Mo_above_the_undisturbed_layer's_highest_heavy_atom_Å": -2.3, "bader_charge_of_the_bound_molecule_e": -2.8}, "reactions": [{"sort": "scission of one of its C–H bonds", "equation": "MoO₂(acac)₂ → C₁₀H₁₃MoO₆* + H*, by C–H scission", "outcome": "DFT converged a saddle, which in the learned potential leads from the whole precursor to the products. On the way in between the inhibitors, the potential found no hump that lay above both its own top of the reaction and a level 1.1 eV under the gas.", "values": [{"quantity": "energy of the saddle, from the layer and the gas apart", "eV": {"r²SCAN+rVV10": -5.33, "optB88-vdW": -4.39, "rev-vdW-DF2": -4.31}, "agreement": "The slab's 3 methods with dispersion agree on the sign, and span 1.02 eV, or 19% of r²SCAN+rVV10's value."}, {"quantity": "barrier, from the bound precursor to the saddle", "eV": {"r²SCAN+rVV10": 0.27, "optB88-vdW": 0.31, "rev-vdW-DF2": 0.25}, "agreement": "The slab's 3 methods with dispersion span 0.06 eV, or 22% of r²SCAN+rVV10's value."}, {"quantity": "that top less the same reaction's on the clean face, each from its own reactants apart, in its own cell and at its own best site, which needn't be the same one", "eV": {"r²SCAN+rVV10": 0.98, "optB88-vdW": 0.79, "rev-vdW-DF2": 1.11}, "agreement": "The slab's 3 methods with dispersion agree on the sign, and span 0.32 eV, or 33% of r²SCAN+rVV10's value."}, {"quantity": "reaction energy with all the products on the surface, from the layer and the gas apart", "eV": {"r²SCAN+rVV10": -6.3, "optB88-vdW": -5.2, "rev-vdW-DF2": -5.12}, "agreement": "The slab's 3 methods with dispersion agree on the sign, and span 1.18 eV, or 19% of r²SCAN+rVV10's value."}], "states": [{"state": "the reaction's top", "energy_eV": -5.33, "lengths_Å": {"C135–H141": 1.45, "H141–W68": 1.82, "C135–W68": 2.34}, "height_of_its_Mo_above_the_undisturbed_layer's_highest_heavy_atom_Å": -2.3, "bonded_neighbours_Å": {"W68": "H141 1.82, C135 2.34, C134 2.54, 10 W at 2.75 to 3.24", "C135": "H143 1.08, H142 1.09, C134 1.48, W68 2.34", "H141": "W68 1.82"}, "bader_charges_e": {"W68": 0.29, "C135": -0.18, "H141": -0.13}, "moments_muB": {"cell": 1.72, "W68": 0.0, "C135": 0.0, "H141": 0.0}, "work_function_eV": 2.72, "dipole_e_Å": 1.91}, {"state": "the products on the surface", "energy_eV": -6.3, "lengths_Å": {"C135–H141": 2.76, "H141–W68": 2.04, "C135–W68": 2.21}, "height_of_its_Mo_above_the_undisturbed_layer's_highest_heavy_atom_Å": -2.3, "bonded_neighbours_Å": {"W68": "H141 2.04, C135 2.21, 10 W at 2.72 to 3.26", "C135": "H143 1.10, H142 1.12, C134 1.49, W68 2.21, W69 2.60", "H141": "W73 1.91, W72 1.97, W68 2.04"}, "bader_charges_e": {"W68": 0.4, "C135": -0.37, "H141": -0.48}, "moments_muB": {"cell": 1.9, "W68": 0.0, "C135": 0.0, "H141": 0.0}, "work_function_eV": 2.74, "dipole_e_Å": 1.89}], "positions_Å": {"the reaction's top": "W64 2.31 3.82 12.77; W68 5.03 2.17 12.77; W76 -2.71 1.57 12.69; W77 -2.93 4.37 12.79; W80 -0.01 0.01 12.69; W81 -0.19 2.77 12.59; W82 -0.37 5.51 12.64; W84 2.54 1.01 12.67; Mo127 0.22 3.02 15.17; O128 -1.15 4.20 13.99; O129 -0.89 1.46 13.98; C130 1.55 -0.75 16.51; C131 1.75 0.62 15.94; O132 0.90 1.50 16.33; C133 2.80 0.86 15.05; C134 3.29 2.18 14.62; C135 4.66 2.52 15.06; O136 2.38 3.26 14.76; H137 2.32 -1.45 16.18; H138 0.57 -1.12 16.20; H139 1.55 -0.68 17.61; H140 3.57 0.10 15.08; H141 5.83 2.83 14.26; H142 4.63 3.50 15.52; H143 5.09 1.79 15.73; C144 1.04 5.92 18.28; C145 0.35 4.79 17.57; O146 0.78 4.57 16.38; C147 -0.66 4.07 18.21; C148 -1.47 3.09 17.62; C149 -2.45 2.35 18.48; O150 -1.44 2.74 16.39; H151 0.68 6.87 17.87; H152 0.83 5.91 19.35; H153 2.11 5.87 18.11; H154 -0.86 4.31 19.24; H155 -2.70 2.89 19.39; H156 -3.36 2.15 17.91; H157 -2.01 1.39 18.75"}}], "not_searched": ["No further reaction was searched, since in the learned potential the precursor reacts freely with the face itself."], "note_on_the_rates": "The bound precursor hardly leaves at these temperatures, so its metal is taken up however slowly it then reacts.", "rates": {"celsius": [150, 250, 350], "gas_pressure_Pa": 10, "log10_collisions_with_a_site_per_second": [4.2, 4.1, 4.1], "the_whole_molecule": {"vibrations": "estimated", "entropy_of_adsorption_J_per_mol_K_at_250_C_and_1_bar": -292, "desorption": {"log10_prefactor_per_second_at_250_C": 23.1, "arrhenius_activation_energy_eV_at_250_C": {"r²SCAN+rVV10": 5.56, "rev-vdW-DF2": 4.52, "optB88-vdW": 4.66}, "log10_rate_constant_per_second": {"r²SCAN+rVV10": [-43.1, -30.4, -21.9], "rev-vdW-DF2": [-30.7, -20.4, -13.4], "optB88-vdW": [-32.4, -21.7, -14.5], "spread": [12.4, 10.0, 8.5]}}, "log10_share_of_sites_taken_if_it_did_not_react": {"r²SCAN+rVV10": [0.0, 0.0, 0.0], "rev-vdW-DF2": [0.0, 0.0, 0.0], "optB88-vdW": [0.0, 0.0, 0.0], "spread": [0.0, 0.0, 0.0]}}, "reactions": [{"equation": "MoO₂(acac)₂ → C₁₀H₁₃MoO₆* + H*, by C–H scission", "vibrations": "estimated", "over_its_transition_state_from_the_bound_molecule": {"log10_prefactor_per_second_at_250_C": 12.9, "arrhenius_activation_energy_eV_at_250_C": {"r²SCAN+rVV10": 0.15, "rev-vdW-DF2": 0.13, "optB88-vdW": 0.19}, "log10_rate_constant_per_second": {"r²SCAN+rVV10": [11.1, 11.5, 11.7], "rev-vdW-DF2": [11.4, 11.7, 11.9], "optB88-vdW": [10.7, 11.1, 11.4], "spread": [0.7, 0.6, 0.5]}}, "log10_reverse_rate_constant_per_second": {"r²SCAN+rVV10": [1.7, 3.8, 5.2], "rev-vdW-DF2": [3.5, 5.3, 6.5], "optB88-vdW": [3.6, 5.3, 6.5], "spread": [1.9, 1.5, 1.3]}, "log10_chance_that_a_colliding_molecule_reacts_before_it_leaves": {"r²SCAN+rVV10": [0.0, 0.0, 0.0], "rev-vdW-DF2": [0.0, 0.0, 0.0], "optB88-vdW": [0.0, 0.0, 0.0], "spread": [0.0, 0.0, 0.0]}, "log10_rate_per_site_per_second": {"r²SCAN+rVV10": [4.2, 4.1, 4.1], "rev-vdW-DF2": [4.2, 4.1, 4.1], "optB88-vdW": [4.2, 4.1, 4.1], "spread": [0.0, 0.0, 0.0]}}]}}, "run_times": ["annealing of the layer with the learned potential PET-MAD and D3(BJ), 2 runs (126 to 147 atoms): 424 to 437 s each on 16 vCPUs (AMD EPYC).", "search for the precursor's poses on the layer with the learned potential PET-MAD and D3(BJ), 2 runs (157 to 178 atoms): 842 to 1,073 s each on 16 vCPUs (AMD EPYC).", "search for the precursor's reaction in the layer with the learned potential PET-MAD and D3(BJ), 4 runs (157 to 178 atoms): 1,797 to 5,204 s each on 16 vCPUs (AMD EPYC, Intel Xeon).", "r²SCAN+rVV10 relaxation of a molecule in the DFT code, with the learned potential PET-MAD choosing the steps (31 atoms): 45 s on 16 vCPUs (AMD EPYC).", "r²SCAN+rVV10 single point of a molecule in the DFT code, with a search for lower electronic states (31 atoms): 78 s on 16 vCPUs (AMD EPYC).", "r²SCAN+rVV10 relaxation, with the learned potential PET-MAD choosing the steps, 15 runs (126 to 178 atoms): 66 to 1,394 s each on 16 vCPUs (AMD EPYC, Intel Xeon).", "anneals by molecular dynamics, and relaxations with a learned potential, and not DFT, 7 runs (157 to 178 atoms): 68 to 213 s each on one shared H100.", "r²SCAN+rVV10 single point, with a search for lower electronic states, 10 runs (126 to 178 atoms): 1,259 to 6,599 s each on 16 vCPUs (AMD EPYC, Intel Xeon).", "r²SCAN+rVV10 relaxation, with the learned potential PET-MAD choosing the steps, 3 runs (157 to 178 atoms): 423 to 768 s each on 32 vCPUs (AMD EPYC, Intel Xeon).", "r²SCAN+rVV10 single point, with a search for lower electronic states, 5 runs (157 to 178 atoms): 397 to 795 s each on 32 vCPUs (AMD EPYC, Intel Xeon).", "r²SCAN+rVV10 search for a saddle in the DFT code, with the learned potential PET-MAD choosing the steps, 5 runs (157 to 178 atoms): 554 to 3,656 s each on 16 vCPUs (AMD EPYC, Intel Xeon).", "r²SCAN+rVV10 search for a saddle in the DFT code, with the learned potential PET-MAD choosing the steps, 2 runs (157 to 178 atoms): 618 to 1,740 s each on 32 vCPUs (AMD EPYC, Intel Xeon).", "rev-vdW-DF2 single point, with a search for lower electronic states, 5 runs (126 to 178 atoms): 531 to 3,096 s each on 16 vCPUs (Intel Xeon).", "optB88-vdW single point, with a search for lower electronic states, 5 runs (126 to 178 atoms): 408 to 1,989 s each on 16 vCPUs (AMD EPYC, Intel Xeon).", "rev-vdW-DF2 single point of a molecule in the DFT code, with a search for lower electronic states (31 atoms): 27 s on 16 vCPUs (AMD EPYC).", "optB88-vdW single point of a molecule in the DFT code, with a search for lower electronic states (31 atoms): 25 s on 16 vCPUs (AMD EPYC).", "rev-vdW-DF2 single point, with a search for lower electronic states, 5 runs (157 to 178 atoms): 227 to 751 s each on 32 vCPUs (AMD EPYC, Intel Xeon).", "optB88-vdW single point, with a search for lower electronic states, 5 runs (157 to 178 atoms): 236 to 945 s each on 32 vCPUs (AMD EPYC, Intel Xeon)."]}